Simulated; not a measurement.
{"formula": "RhInSb", "space_group": "F-43m", "property": "relaxed structure and formation energy", "method": {"name": "r²SCAN", "program": "dft", "known_error": "On compounds other than oxides and halides in our tests, it missed measured formation enthalpies by 0.06 eV per atom and volumes by 1.6% on average. Its competing phases and elements may have used any of our builds. Put on one zero, their energies agreed within 0.13 meV per atom in nine of ten, but about one magnetic run in fifty ended in another state."}, "notes": ["A learned potential took the relaxation's first steps, and DFT finished it. No distortion of lower symmetry was looked for, except any that an order of spins or orbitals brings, so the crystal may be unstable against one.", "The values with spin–orbit coupling rest on a further run, with no atom moved. All the others leave it out.", "The hull is built from a list of measured and predicted phases of these elements, in the same method. Most of those were relaxed by a learned potential and then loosely by DFT, which in a few left the potential's cell as it was.", "In our tests the cohesive energies of 22 transition metals missed by 0.4 eV per atom on average, and a compound carries its elements' errors in proportion.", "The states at the Fermi level are averaged over about 0.1 eV.", "The formation energy is relative to fcc Rh, tetragonal In and rhombohedral Sb.", "Our list of phases has no other structure of this formula, so none was compared."], "values": {"formation_energy_eV_per_atom": -0.426, "energy_above_hull_meV_per_atom": 46, "cohesive_energy_eV_per_atom": 3.89, "band_gap_eV": 0.0, "states_at_fermi_level_per_eV_per_atom": 0.41, "unenhanced_sommerfeld_coefficient_mJ_per_K2_per_mol_of_atoms": 0.97, "density_g_per_cm3": 8.81, "volume_Å3_per_atom": 21.33, "magnetic_order": "none", "formation_energy_with_spin_orbit_eV_per_atom": -0.424, "band_gap_with_spin_orbit_eV": 0.0, "states_at_fermi_level_with_spin_orbit_per_eV_per_atom": 0.39, "dimensions_of_bonding": 3, "is_polar": false, "nearest_neighbours_Å": {"Rh–In": 2.75, "Rh–Sb": 2.75}, "neighbours": {"Rh": "4 In at 2.75 Å and 4 Sb at 2.75 Å", "In": "4 Rh at 2.75 Å and 6 Sb at 3.17 Å", "Sb": "4 Rh at 2.75 Å and 6 In at 3.17 Å"}, "lowest_mixture_of_other_formulas": [{"formula": "RhSb2", "space_group": "P2_1/c", "share_of_atoms": 0.5, "formation_energy_eV_per_atom": -0.505, "structure_is_from": "the Materials Project"}, {"formula": "RhIn3", "space_group": "P4_2/mnm", "share_of_atoms": 0.296, "formation_energy_eV_per_atom": -0.392, "structure_is_from": "the Materials Project"}, {"formula": "Rh5In6", "space_group": "P-3m1", "share_of_atoms": 0.204, "formation_energy_eV_per_atom": -0.512, "structure_is_from": "our own calculations"}], "energy_above_that_mixture_meV_per_atom": 46}, "structure": {"cell": {"a": 6.349}, "sites": [["Rh", "4a", 0, 0, 0], ["In", "4c", 0.25, 0.25, 0.25], ["Sb", "4d", 0.75, 0.75, 0.75]], "relaxed_in": "r²SCAN", "before_relaxation": {"source": "a calculated one, made by putting other elements into a structure from the Materials Project or the Crystallography Open Database and relaxing it with the learned potential PET-OMat", "space_group": "F-43m", "cell": {"a": 6.4}, "sites": [["Rh", "4a", 0, 0, 0], ["In", "4c", 0.25, 0.25, 0.25], ["Sb", "4d", 0.75, 0.75, 0.75]]}}, "notes_on_the_results": {"notes": ["No lower state came from starting with parallel spins."]}, "run_times": {"relaxation_and_ground_state": ["The learned potential PET-MAD, first guess at the structure, which DFT may not use (3 atoms): 11 s on 4 vCPUs (Intel Xeon).", "r²SCAN single point, 4 runs (3 atoms): from 5 s (5×5×5 k-mesh, spin-polarised) to 6 s (8×8×8 k-mesh, spin-polarised, light settings) on 4 vCPUs, summing to 21 s.", "r²SCAN relaxation, 2 runs (3 atoms, 4 steps): 7 s (9×9×9 k-mesh) and 12 s (15×15×15 k-mesh) on 4 vCPUs (Intel Xeon 6975P-C).", "r²SCAN single point with band energies (3 atoms, 9×9×9 k-mesh, bands at 132 k-points): 11 s on 4 vCPUs (Intel Xeon Platinum 8375C).", "r²SCAN single point with density of states (3 atoms, 13×13×13 k-mesh): 6 s on 4 vCPUs (Intel Xeon 6975P-C).", "r²SCAN+SOC single point with density of states (3 atoms, 13×13×13 k-mesh): 8 s on 16 vCPUs (AMD EPYC).", "Together these used 6.7 vCPU-minutes."]}}